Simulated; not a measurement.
{"formula": "BaZrAs", "space_group": "P4/nmm", "property": "Bader charges", "method": {"name": "r²SCAN+rVV10, with Bader's analysis of the density", "program": "our DFT code", "known_error": "In our tests on over 100 crystals, our DFT code's and VASP's mean charges of an element differed by 0.01 e in the median, and by about 0.3 e at most, in perchlorates, where our DFT code's match a calculation with all the electrons."}, "notes": ["A Bader charge is not an oxidation state: in a salt it's usually smaller, and in an alloy it also counts how the atoms share the space.", "Our own script averages the atoms' charges, and gives any maximum of the density on a bond between two like atoms of a non-metal or metalloid to those atoms.", "Electrons between the atoms, as in an electride, count as an atom's unless the density has a maximum there."], "caution": "The crystal's structure or ground state is in some doubt; see the notes after the results.", "values": {"mean_charges_e": {"Ba": 1.0, "Zr": 0.91, "As": -1.91}, "mean_basin_volumes_Å3": {"Ba": 41.6, "Zr": 18.9, "As": 37.1}}, "structure": {"origin_choice": 2, "cell": {"a": 4.274, "c": 10.691}, "sites": [["Ba", "2c", 0.25, 0.25, 0.3059], ["Zr", "2a", 0.75, 0.25, 0], ["As", "2c", 0.25, 0.25, 0.8284]], "relaxed_in": "r²SCAN+rVV10", "starting_structure": "a calculated one from the Alexandria database"}, "ground_state": {"method": "r²SCAN+rVV10", "program": "our DFT code", "energy_above_hull_meV_per_atom": 117, "magnetic_order": "antiferromagnetic", "kind_of_order_is_decided_in_this_method": false}, "notes_on_the_results": {"notes": ["The remaining notes are on the crystal's structure and ground state.", "The magnetic order is undecided, since the lowest states are too close to rank with confidence. DFT often gives a metal weak moments that the real one lacks, so this one's may not be real."]}, "run_times": {"this_property": ["Our DFT code, r²SCAN+rVV10 single point with Bader charges, 2 runs (12 atoms, 216 k-points, spin-polarised): 69 s to 2.0 min each on 16 vCPUs (Intel Xeon)."]}}